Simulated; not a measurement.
{"step": "MoO2Br2* → MoO2Br* + Br*", "covered_by": "C2H5*, 4 in the cell, or 3.6 a nm²", "face": "Mo(110)", "about": "Part of a network of reactions for the thermal atomic layer deposition of Mo on itself. The slab was cut from the crystal at rev-vdW-DF2's lattice (a = 3.149 Å), and is 6.7 Å thick, with its lowest 50% of atoms held. In rev-vdW-DF2's tests of this slab with Cl, CO and an adatom, a finer k-mesh than the energies' moved an energy of adsorption by up to 0.03 eV (1.5%), a wider cell (where the site was the same) by 0.02 eV (0.8%), and more held layers by 0.02 eV (0.9%), where the percentages are of those energies' mean size. ", "method": "Plane-wave PAW DFT in our DFT code. rev-vdW-DF2 made the structures and vibrations, from starts that learned potentials proposed, and r²SCAN+rVV10, optB88-vdW and RPBE are single points on those structures. optB88-vdW is close kin to rev-vdW-DF2, so their agreement shows little. RPBE has no dispersion, so it binds large fragments too weakly, to the slab and to each other. A star marks what is adsorbed. Energies are electronic, with no zero-point energy unless they say so. PET-MAD ran with D3 dispersion. The slab is Mo64, with its lowest 32 atoms held, in a cell of 1.12 nm² by 25 Å, with a dipole correction. Its k-mesh is 2×2 shifted for structures and 3×3 for energies, which are extrapolated from a Gaussian smearing of 0.2 eV. Each energy had a search for lower electronic states. rev-vdW-DF2's also tested for a magnet, and the other methods have spin only where it found one. In a bond or a structure the slab's atoms are marked (s) and the layer's (l), and z is from the slab's highest atom under the layer alone. Atoms count as bonded within 1.22 times the sum of their covalent radii plus 0.1 Å, and hollows of different stacking aren't told apart. Wavenumbers are with the slab held still, so by the reduced mass the stretch of a bond to one of its atoms is too low, by up to about half where that atom is much the lighter. The layer is held still too, so the stretch of a heavy atom's bond to one of its light atoms can be several times too low. The layer's copies are spectators, and whatever the equation names is added to them. Every structure has that same count, which stay whole on the slab but are arranged anew, and its energy is taken against the layer alone, as its own search arranged it, which needn't be the lowest way. What is added can squeeze the spectators into the rest of a small cell, which can cost more than on a wide face at this coverage. Only a metal atom that is added, bare or in a complex, may bond to spectators, and not if one of its ligands is their like. Any other bond to one counts as another species, and so as another step. Whether such a layer would form, or last at a process's temperature, isn't tested here. Each reactant and product is at its lowest found, in a cell of its own with the whole layer. But MoO2Br2* was sought by landing the free molecule, so a lower form may lie behind a barrier. A path may pass through such a form, and the values still count from the given one.", "the_layer_alone_in_rev-vdW-DF2": {"copies_by_their_bonds": {"C to 1 Mo; C to 3 Mo; H to 1 Mo (×3)": 4}}, "search": "The learned potential PET-MAD began 18 scans and 40 guesses with the bonds half made, tried tops in 64 further arrangements of the spectators, and refined the lowest. Another search began from a low pose of MoO2Br2* that DFT had relaxed. DFT tried only the lowest few paths, and a lower one may exist. Moves between sites, of the spectators too, are taken to be faster than the step.", "known_errors": ["Against 15 barriers of small molecules on Ru, Rh, Ir and NiAl, derived from measurements (three are those of functionals that match molecular beams, one of them RPBE), the mean absolute error was 0.41 eV (46% of the mean size) in rev-vdW-DF2, 0.50 (55%) in r²SCAN+rVV10, 0.35 (39%) in optB88-vdW and 0.16 (18%) in RPBE. On average rev-vdW-DF2 put the 7 from the gas 0.56 eV (77%) too low, the 5 splittings on the surface 0.29 eV (31%) too low and the 3 recombinations 0.28 eV (22%) too high. In rev-vdW-DF2, 29 differences between them of over 0.2 eV (0.87 on average) were 58% off, and 86% had the right sign. So rev-vdW-DF2 missed our pass mark (0.2 eV and 25%, with differences under 50% off and 85% right in sign). RPBE met it. Trends between faces are barely tested. No measured case had a halogen, a precursor or a large ligand, or was on Mo or a silicide.", "In all 26 whole reactions that were checked against tabulated enthalpies (of metal halides, carbonyls and RuO₄), all four methods put the way from the gaseous precursor to the film too far uphill, by a mean 1.6 to 1.9 eV a molecule (47% to 57% of the mean size). Their spread doesn't show this error, and how it's shared among the steps is unknown.", "That check is of clean faces. Among spectators only two values were checked, water's binding among O on Ru and CO's barrier to burning among O on Rh (with 0.44 of a layer, against the measured 0.5), and the mean absolute error was 0.18 eV (20% of the mean size) in rev-vdW-DF2, 0.33 (37%) in r²SCAN+rVV10, 0.18 (21%) in optB88-vdW and 0.27 (30%) in RPBE. These are too few for a pass.", "A lower arrangement may exist. A fragment that is no step's reactant has seldom had such a start.", "Of 161 random states and tops on covered faces, a search twice as long from another seed found one lower by over 0.1 eV for 29 (18%), by 1.12 eV at most, and only a higher one for 25. It found one for 1 of the 2 that had none.", "In 14 random cases with no spin in the narrower cells, VASP's r²SCAN+rVV10 gave the saddles' heights over their two ends within 0.008 eV of this program's on average (1.0% of their mean size), and 0.04 eV at worst."], "outcome": "The top is a saddle that was converged on DFT's forces, with a negative curvature along its mode. DFT relaxations from its two sides gave the structures before and after it. Those could stop at 0.05 eV/Å, so either may be a shelf and no true minimum.", "top_above_the_reactants_eV": {"covered": {"rev-vdW-DF2": 0.42, "r²SCAN+rVV10": 0.45, "optB88-vdW": 0.4, "RPBE": 0.38, "range": "0.07 eV, 17% of their mean size (0.05 eV without RPBE)"}, "clean": {"rev-vdW-DF2": 0.26, "r²SCAN+rVV10": 0.3, "optB88-vdW": 0.25, "RPBE": 0.23}}, "top_above_the_free_molecule_eV": {"covered": {"rev-vdW-DF2": -4.35, "r²SCAN+rVV10": -4.92, "optB88-vdW": -4.49, "RPBE": -2.05, "range": "2.87 eV, 73% of their mean size (0.57 eV without RPBE)", "signs": "agree"}, "clean": {"rev-vdW-DF2": -5.18, "r²SCAN+rVV10": -5.75, "optB88-vdW": -5.12, "RPBE": -3.07}}, "rise_of_the_top_from_the_clean_face_eV": {"rev-vdW-DF2": 0.83, "r²SCAN+rVV10": 0.83, "optB88-vdW": 0.63, "RPBE": 1.02, "range": "0.39 eV, 47% of their mean size (0.20 eV without RPBE)", "signs": "agree"}, "entrance": "PET-MAD pressed the molecule through the layer onto the slab and lifted it off in several ways, and DFT relaxed only the highest point of the lowest one or two, with the height of its centre held and springs that keep its bonds from stretching far, which can raise it. A point whose layer then moved by over 0.8 Å is passed over, so the easiest way in may be lower. It lay 5.0 Å from the slab, and at -0.52 eV against the free molecule in rev-vdW-DF2. So no clear barrier over the gas was seen, but the potential may hide one further in.", "rates": {"about": "By transition-state theory, at kT/h over the highest in free energy of the top and the two sides, with no tunnelling, diffusion or count of equivalent paths. Where two fragments meet, a constant is per site, and is to be multiplied by both coverages. The adsorbate's atoms vibrate harmonically on a rigid slab, with imaginary modes and those under 50 cm⁻¹ raised to that, which understates the entropy of what is loosely bound. They leave out the layer's own vibrations and the entropy of its arrangements. The products apart have no energy here, so no rise to them is counted.", "°C": [200, 300, 400], "forward": {"rev-vdW-DF2_zero_point_change_to_the_top_eV": -0.01, "rev-vdW-DF2_prefactor_over_the_top_at_300_°C_per_s": "4.7e+12", "log10_rate_constant_per_s": {"rev-vdW-DF2": [8.4, 9.1, 9.7], "r²SCAN+rVV10": [8.0, 8.9, 9.5], "optB88-vdW": [8.5, 9.2, 9.8], "RPBE": [8.8, 9.5, 10.0], "range": [0.8, 0.6, 0.5], "range_without_RPBE": [0.5, 0.3, 0.3]}}, "from_the_gas": {"about": "Of an ideal gas that is trapped at every collision, and then either leaves or takes this step, on 15 sites a nm². It assumes a free way to where the path begins, which may be a ready hole in the layer, so the real chance may be orders of magnitude lower.", "collisions_per_site_and_s_at_10_Pa": [4800.0, 4300.0, 4000.0], "log10_chance_per_collision_if_the_way_in_is_free": {"rev-vdW-DF2": [0.0, 0.0, 0.0], "r²SCAN+rVV10": [0.0, 0.0, 0.0], "optB88-vdW": [0.0, 0.0, 0.0], "RPBE": [0.0, 0.0, 0.0], "range": [0.0, 0.0, 0.0], "range_without_RPBE": [0.0, 0.0, 0.0]}}}, "in_rev-vdW-DF2": {"apart": {"MoO2Br2*": "Mo to 4 Mo; Br to 1 Mo; O to 2 Mo; O to 3 Mo"}, "along_the_path": {"before": {"eV_against_the_top_on_the_structures_mesh": -0.42, "parting_Mo1–Br3_Å": 2.67, "bonded": "Mo to 4 Mo; Br to 1 Mo; O to 2 Mo; O to 3 Mo"}, "top": {"eV_against_the_top_on_the_structures_mesh": 0.0, "parting_Mo1–Br3_Å": 3.94, "bonded": "Mo to 4 Mo; Br to 1 Mo; O to 2 Mo; O to 3 Mo"}, "after": {"eV_against_the_top_on_the_structures_mesh": -0.01, "parting_Mo1–Br3_Å": 4.19, "bonded": "Mo to 4 Mo; Br to 2 Mo; O to 2 Mo; O to 3 Mo"}}, "at_the_top": {"bonds_to_the_slab_Å": {"Mo1–Mo(s)": [2.36, 2.71, 2.99, 3.44], "Br3–Mo(s)": [2.6], "O4–Mo(s)": [2.1, 2.14], "O5–Mo(s)": [2.1, 2.23, 2.23]}, "own_bonds_Å": {"Mo1–Br2": 2.48, "Mo1–O4": 1.95, "Mo1–O5": 2.04}, "bader_charge_e": -2.22, "bader_charges_e": {"Mo1": 1.09, "Br2": -0.55, "Br3": -0.56, "O4": -1.08, "O5": -1.12}, "work_function_eV": {"the_layer_alone": 3.19, "with_it": 4.08}, "wavenumbers_cm-1": "23 46 55 64 85 122 144 173 247 254 271 361 391 460 550", "to_the_nearest_spectators_Å": ["Br3–H(l) 2.63", "Br2–H(l) 2.87", "Br3–H(l) 2.87"], "structure_Å": "Mo1 0.00 0.00 1.94; Br2 -0.36 -1.48 3.90; Br3 3.55 -1.61 2.49; O4 0.93 1.69 1.61; O5 -1.76 0.83 1.32; Mo(s) -2.09 -0.94 0.00; Mo(s) 0.59 -1.02 -0.11; Mo(s) -0.32 1.79 -0.08; Mo(s) 2.37 1.62 0.04; Mo(s) 3.27 -0.93 -0.01; Mo(s) -3.04 1.71 -0.10; H(l) 3.84 -4.17 1.95; H(l) -0.84 -3.58 2.01; H(l) 4.69 0.94 3.11"}}, "doubts": ["Some of these results are doubtful; see the notes after them."], "notes_on_the_results": {"doubts": ["On PET-MAD 97 of 112 starts of MoO2Br2* on the clean face broke up, so it may split as it lands. Its state is only the lowest that stayed whole.", "On a rigid slab the saddle has no imaginary mode, so its lowest one is left out of the rates."]}, "run_times": ["a search for a fragment's layers with the learned potential PET-MAD (141 atoms): 2,968 s on 16 vCPUs (AMD EPYC).", "anneals by molecular dynamics, and relaxations with a learned potential, and not DFT (92 atoms): 131 s on one shared H100.", "relaxations with a learned potential, and not DFT (92 atoms): 2 s on one shared H100.", "rev-vdW-DF2 relaxation of a slab in our DFT code, 5 runs (92 atoms): 65 to 97 s each on 16 vCPUs (AMD EPYC).", "rev-vdW-DF2 single point on a slab in our DFT code, with a search for lower electronic states, 3 runs (92 to 97 atoms): 41 to 529 s each on 16 vCPUs (AMD EPYC, Intel Xeon).", "a search for a fragment's poses with the learned potential PET-MAD (69 atoms): 492 s on 16 vCPUs (AMD EPYC).", "a search for a step's saddles with the learned potential PET-MAD, 3 runs (69 to 97 atoms): 241 to 2,608 s each on 16 vCPUs (AMD EPYC, Intel Xeon).", "a search for a fragment's poses among spectators with the learned potential PET-MAD (97 atoms): 1,294 s on 16 vCPUs (Intel Xeon).", "rev-vdW-DF2 search for a saddle and its ends in our DFT code, with the learned potential PET-MAD choosing the steps, 2 runs (97 atoms): 906 to 4,463 s each on 16 vCPUs (Intel Xeon).", "r²SCAN+rVV10 single point on a slab in our DFT code, with a search for lower electronic states, 2 runs (92 to 97 atoms): 171 to 244 s each on 16 vCPUs (AMD EPYC).", "optB88-vdW single point on a slab in our DFT code, with a search for lower electronic states, 2 runs (92 to 97 atoms): 61 to 62 s each on 16 vCPUs (AMD EPYC).", "RPBE single point on a slab in our DFT code, with a search for lower electronic states, 2 runs (92 to 97 atoms): 38 to 59 s each on 16 vCPUs (AMD EPYC, Intel Xeon).", "rev-vdW-DF2 force constants of an adsorbate by finite differences in our DFT code (97 atoms): 690 s on 16 vCPUs (Intel Xeon)."]}